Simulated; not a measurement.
{"formula": "Mg2AsPO7", "space_group": "Cm", "property": "Bader charges", "method": {"name": "r²SCAN, with Bader's analysis of the density", "program": "our DFT code", "known_error": "In our tests on over 100 crystals, our DFT code's and VASP's mean charges of an element differed by 0.01 e in the median, and by about 0.3 e at most, in perchlorates, where our DFT code's match a calculation with all the electrons."}, "notes": ["Sites are numbered by element in the order of the structure's list, and are given only where an element's atoms differ by 0.05 e or more.", "A Bader charge is not an oxidation state: in a salt it's usually smaller, and in an alloy it also counts how the atoms share the space.", "Our own script averages the atoms' charges, and gives any maximum of the density on a bond between two like atoms of a non-metal or metalloid to those atoms.", "The remaining notes are on the crystal's structure and ground state.", "The gap in r²SCAN is typically 20 to 30% too narrow, by our tests."], "structure": {"cell": {"a": 6.47, "b": 8.403, "c": 4.658, "beta": 103.44}, "sites": [["Mg", "4b", 0, 0.1895, 0], ["As", "2a", 0.2641, 0, 0.6014], ["P", "2a", 0.7204, 0, 0.4131], ["O", "2a", 0.1172, 0, 0.2572], ["O", "2a", 0.5204, 0, 0.5487], ["O", "2a", 0.8999, 0, 0.6963], ["O", "4b", 0.2201, 0.35, 0.2286], ["O", "4b", 0.2612, 0.1672, 0.7937]], "relaxed_in": "r²SCAN", "starting_structure": "a calculated one from the Open Quantum Materials Database"}, "values": {"mean_charges_e": {"Mg": 1.78, "As": 2.94, "P": 3.9, "O": -1.49}, "charges_of_unlike_sites_e": {"O1": -1.36, "O2": -1.5, "O3": -1.61, "O4": -1.62, "O5": -1.35}, "mean_basin_volumes_Å3": {"Mg": 4.9, "As": 6.8, "P": 2.7, "O": 14.8}}, "ground_state": {"method": "r²SCAN", "program": "our DFT code", "energy_above_hull_meV_per_atom": 7, "magnetic_order": "none"}, "run_times": {"this_property": ["Our DFT code, r²SCAN single point with Bader charges (11 atoms, 324 k-points): 20 s on 4 vCPUs (AMD EPYC)."]}}